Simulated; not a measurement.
{"material": "amorphous B₀.₈Ge₀.₂O₁.₆ on Si", "family": "amorphous insulators on silicon, germanium and other cubic channels", "design": {"channel": "Si", "host": "B", "guest": "Ge", "share": 0.2, "nitrogen": 0}, "what": "one cell of amorphous B₀.₈Ge₀.₂O₁.₆", "formula": "B40Ge10O80", "method": "Quenched from the melt with the learned potential PET-MAD, which also gave the vibrations, and relaxed with its cell in r²SCAN (our DFT code). The gap with vibrations is from one snapshot, so its difference from the gap at rest is noisy. A gap is at Γ. It passes over one filled level for every 20 anions, and up to as many empty ones that are spread over fewer than ten atoms. The optical permittivity is from r²SCAN in VASP.", "check_against_measurements": {"summary": "This method failed its check, against internal photoemission from one group on 12 channels and photoemission from seven groups on silicon. Between channels, a change in the insulator's conduction edge over the channel's valence edge was 0.68 eV off (root mean square), where 0.5 was allowed and predicting no change gives 0.70. A change of insulator was 0.69 eV off for electrons, against 0.64, and 0.87 for holes, against 0.92. Without silica, both were about twice as far off as predicting no change. Against internal photoemission, the conduction edges of insulators other than silica lay 0.5 eV too low on silicon, on average, and 0.5 eV too high on germanium. Barriers for holes were 0.7 eV too high on average, and Al₂O₃'s and HfO₂'s on silicon 0.9 to 2.3 eV too high. Nine of the alloy channels weren't compared, SiGe among them. The channel's gap, which the barrier for electrons subtracts, is unchecked, as are the density, the permittivity and the bonds.", "properties": {}}, "caveats": ["By our own rule, a cell is partly crystallised if its cations' strongest Bragg peak is over half a perfect crystal's. Glassy ones have 0.15 to 0.4 of it, and some lie between.", "The hybrid's gaps of these glasses can miss those of real films by about 2 eV either way. Silica's is 9.9 eV against a measured 8.9 (Afanas'ev and Stesmans, 2000)."], "quench_ps": 14.1, "partly_crystallised": false, "density_g_cm3": 2.037, "optical_permittivity_zz": 2.06, "gap_ev": {"r2scan": 5.182, "hse06": 6.408, "dielectric_dependent_pbe0": 9.699, "dielectric_dependent_pbe0_with_vibrations": 9.398}, "cations": {"B": {"anions_around": 3.025, "median_bond_angstrom": 1.366}, "Ge": {"anions_around": 4.0, "median_bond_angstrom": 1.746}}, "largest_force_left_ev_angstrom": 0.035, "structure_from_learned_potential": {"lattice_angstrom": [[12.477, 0.0, 0.0], [0.0, 12.477, 0.0], [0.0, 0.0, 12.477]], "sites_fractional": [["O", 0.4761, 0.442, 0.3286], ["O", 0.7754, 0.0785, 0.6835], ["O", 0.2594, 0.3334, 0.762], ["B", 0.4326, 0.7256, 0.6164], ["B", 0.715, 0.7825, 0.8151], ["B", 0.8754, 0.3201, 0.1566], ["O", 0.0931, 0.4206, 0.7461], ["O", 0.5315, 0.8846, 0.0299], ["Ge", 0.875, 0.9902, 0.3357], ["O", 0.3529, 0.8771, 0.1634], ["O", 0.0957, 0.5112, 0.5068], ["B", 0.5127, 0.9846, 0.5559], ["O", 0.6958, 0.6978, 0.7466], ["O", 0.6242, 0.5532, 0.1891], ["Ge", 0.7192, 0.0217, 0.7949], ["O", 0.5732, 0.7125, 0.0943], ["O", 0.6756, 0.5087, 0.3988], ["O", 0.7323, 0.4121, 0.6073], ["B", 0.9514, 0.097, 0.5075], ["O", 0.4219, 0.0432, 0.3303], ["O", 0.2082, 0.1375, 0.0075], ["O", 0.9994, 0.7394, 0.9098], ["B", 0.2367, 0.6528, 0.0724], ["O", 0.198, 0.2127, 0.5822], ["O", 0.4229, 0.0334, 0.083], ["Ge", 0.5692, 0.5464, 0.317], ["O", 0.5136, 0.9257, 0.4597], ["B", 0.1541, 0.5478, 0.4208], ["O", 0.8736, 0.0295, 0.468], ["O", 0.4959, 0.6656, 0.3343], ["B", 0.1966, 0.4192, 0.7824], ["O", 0.4099, 0.4198, 0.1516], ["B", 0.2325, 0.3762, 0.3529], ["B", 0.0328, 0.6596, 0.113], ["Ge", 0.1568, 0.1861, 0.4537], ["Ge", 0.2083, 0.209, 0.72], ["O", 0.3418, 0.7656, 0.6644], ["B", 0.5758, 0.8206, 0.1054], ["B", 0.2342, 0.7602, 0.6489], ["O", 0.6184, 0.8692, 0.196], ["B", 0.1905, 0.859, 0.8131], ["B", 0.314, 0.0178, 0.7832], ["B", 0.3529, 0.9864, 0.1509], ["O", 0.6451, 0.6248, 0.5784], ["B", 0.0068, 0.4838, 0.7709], ["O", 0.5988, 0.0638, 0.0283], ["O", 0.0905, 0.1872, 0.7891], ["O", 0.0377, 0.1163, 0.4384], ["B", 0.403, 0.4008, 0.26], ["O", 0.8119, 0.2353, 0.1352], ["O", 0.2822, 0.0504, 0.2098], ["O", 0.2852, 0.5991, 0.9954], ["O", 0.7253, 0.6087, 0.044], ["B", 0.5058, 0.9924, 0.7539], ["O", 0.321, 0.3388, 0.3009], ["B", 0.7078, 0.0572, 0.018], ["Ge", 0.9638, 0.474, 0.4766], ["B", 0.098, 0.7548, 0.9491], ["Ge", 0.7297, 0.5277, 0.5273], ["B", 0.9551, 0.6402, 0.8833], ["B", 0.4691, 0.0227, 0.4244], ["B", 0.822, 0.1295, 0.1654], ["O", 0.8528, 0.2467, 0.7323], ["O", 0.7625, 0.0545, 0.925], ["O", 0.3405, 0.7707, 0.3705], ["B", 0.0269, 0.1041, 0.8269], ["O", 0.1742, 0.8219, 0.9172], ["O", 0.3422, 0.2583, 0.0734], ["O", 0.3126, 0.1211, 0.7503], ["O", 0.9082, 0.4662, 0.7309], ["O", 0.8496, 0.6367, 0.2491], ["B", 0.3162, 0.0723, 0.3119], ["O", 0.0289, 0.1598, 0.0697], ["O", 0.7518, 0.9259, 0.3168], ["O", 0.4094, 0.9686, 0.8007], ["O", 0.223, 0.4863, 0.363], ["B", 0.1438, 0.7357, 0.4641], ["B", 0.6216, 0.6814, 0.6684], ["O", 0.0977, 0.8314, 0.4378], ["O", 0.1431, 0.6537, 0.3899], ["O", 0.8642, 0.5691, 0.5074], ["O", 0.4365, 0.6905, 0.5131], ["O", 0.9811, 0.9039, 0.3026], ["B", 0.4263, 0.7091, 0.4066], ["O", 0.9851, 0.3161, 0.1678], ["O", 0.4768, 0.0845, 0.5175], ["B", 0.0589, 0.25, 0.1235], ["O", 0.2535, 0.1057, 0.3924], ["B", 0.721, 0.8665, 0.2315], ["O", 0.1505, 0.844, 0.2542], ["O", 0.7221, 0.8818, 0.7763], ["B", 0.8768, 0.1347, 0.6977], ["O", 0.2368, 0.5052, 0.8401], ["O", 0.5192, 0.7189, 0.6828], ["O", 0.0597, 0.0524, 0.92], ["Ge", 0.2801, 0.7924, 0.2468], ["O", 0.8556, 0.6126, 0.9132], ["B", 0.2865, 0.5049, 0.9364], ["O", 0.9341, 0.0779, 0.7828], ["O", 0.1248, 0.6924, 0.047], ["B", 0.2398, 0.2218, 0.0704], ["O", 0.5803, 0.0487, 0.806], ["O", 0.8317, 0.4207, 0.1668], ["B", 0.5187, 0.9937, 0.0464], ["O", 0.7667, 0.0532, 0.1119], ["O", 0.7936, 0.8031, 0.177], ["O", 0.1641, 0.2804, 0.1271], ["O", 0.7312, 0.7575, 0.9217], ["O", 0.9609, 0.7375, 0.1292], ["O", 0.9357, 0.3521, 0.5363], ["O", 0.1683, 0.7912, 0.7307], ["O", 0.0284, 0.557, 0.1426], ["O", 0.9456, 0.1399, 0.604], ["B", 0.362, 0.3658, 0.0696], ["B", 0.8672, 0.7261, 0.1889], ["O", 0.3343, 0.4163, 0.9758], ["B", 0.7679, 0.6619, 0.9588], ["B", 0.0759, 0.8613, 0.3335], ["O", 0.5269, 0.9479, 0.6541], ["B", 0.6395, 0.6275, 0.1111], ["O", 0.8806, 0.1046, 0.2544], ["O", 0.973, 0.4613, 0.3377], ["O", 0.2745, 0.6739, 0.1697], ["Ge", 0.9164, 0.5149, 0.2247], ["O", 0.0241, 0.5714, 0.8356], ["O", 0.1534, 0.3104, 0.3889], ["Ge", 0.856, 0.3579, 0.6547], ["O", 0.2213, 0.9609, 0.7963], ["B", 0.1005, 0.1136, 0.9988], ["O", 0.1907, 0.7163, 0.5596]]}, "structure_after_r2scan": {"lattice_angstrom": [[12.605, 0.126, 0.216], [0.126, 12.677, 0.329], [0.216, 0.329, 12.455]], "sites_fractional": [["O", 0.4714, 0.429, 0.3165], ["O", 0.7685, 0.0872, 0.7135], ["O", 0.2481, 0.3398, 0.7525], ["B", 0.433, 0.7362, 0.5903], ["B", 0.7112, 0.7748, 0.7902], ["B", 0.8739, 0.3192, 0.1563], ["O", 0.0812, 0.4249, 0.7429], ["O", 0.5634, 0.8961, 0.0568], ["Ge", 0.89, 0.9969, 0.3494], ["O", 0.3635, 0.8867, 0.15], ["O", 0.0752, 0.5269, 0.4994], ["B", 0.4876, 0.9775, 0.5857], ["O", 0.6943, 0.7051, 0.7122], ["O", 0.6251, 0.5431, 0.1809], ["Ge", 0.7262, 0.9997, 0.814], ["O", 0.6017, 0.7232, 0.122], ["O", 0.6594, 0.4913, 0.3965], ["O", 0.7267, 0.413, 0.6086], ["B", 0.9501, 0.1003, 0.5224], ["O", 0.3801, 0.9994, 0.3634], ["O", 0.2097, 0.1283, 0.0201], ["O", 0.007, 0.7407, 0.8961], ["B", 0.2409, 0.6508, 0.0566], ["O", 0.2108, 0.19, 0.5864], ["O", 0.4533, 0.0445, 0.1008], ["Ge", 0.5617, 0.5313, 0.3072], ["O", 0.5011, 0.918, 0.4939], ["B", 0.143, 0.5595, 0.4163], ["O", 0.887, 0.0235, 0.4842], ["O", 0.4828, 0.6461, 0.3175], ["B", 0.1819, 0.4204, 0.7804], ["O", 0.3938, 0.4117, 0.1461], ["B", 0.2231, 0.387, 0.3634], ["B", 0.0371, 0.6533, 0.0986], ["Ge", 0.1538, 0.1934, 0.4623], ["Ge", 0.2072, 0.2132, 0.7223], ["O", 0.3444, 0.7842, 0.6362], ["B", 0.6046, 0.8286, 0.1323], ["B", 0.2375, 0.7725, 0.6289], ["O", 0.6443, 0.8705, 0.2232], ["B", 0.1966, 0.8641, 0.7948], ["B", 0.3152, 0.0264, 0.7907], ["B", 0.3715, 0.994, 0.153], ["O", 0.6362, 0.6222, 0.5591], ["B", 0.9966, 0.4933, 0.7561], ["O", 0.6324, 0.0701, 0.0543], ["O", 0.0827, 0.1966, 0.782], ["O", 0.0353, 0.1292, 0.4528], ["B", 0.392, 0.3968, 0.2563], ["O", 0.8117, 0.2365, 0.1405], ["O", 0.2966, 0.0545, 0.2093], ["O", 0.2862, 0.5824, 0.992], ["O", 0.7348, 0.6137, 0.0425], ["B", 0.5115, 0.9916, 0.7806], ["O", 0.3079, 0.3462, 0.3086], ["B", 0.7371, 0.0423, 0.0343], ["Ge", 0.955, 0.4741, 0.4653], ["B", 0.1039, 0.7524, 0.9326], ["Ge", 0.7185, 0.5213, 0.5163], ["B", 0.9559, 0.6516, 0.8638], ["B", 0.4219, 0.9903, 0.46], ["B", 0.8312, 0.1332, 0.1763], ["O", 0.845, 0.2542, 0.7412], ["O", 0.7775, 0.0017, 0.9434], ["O", 0.3385, 0.7642, 0.3495], ["B", 0.0267, 0.1132, 0.831], ["O", 0.1799, 0.8188, 0.8986], ["O", 0.3359, 0.2458, 0.0896], ["O", 0.3084, 0.1328, 0.7753], ["O", 0.8992, 0.4725, 0.7223], ["O", 0.8506, 0.6304, 0.2368], ["B", 0.3016, 0.064, 0.3178], ["O", 0.0265, 0.1665, 0.0597], ["O", 0.7765, 0.922, 0.3375], ["O", 0.4093, 0.98, 0.8177], ["O", 0.2128, 0.496, 0.3627], ["B", 0.1496, 0.7447, 0.4522], ["B", 0.6187, 0.6877, 0.641], ["O", 0.113, 0.8439, 0.4229], ["O", 0.1402, 0.665, 0.3828], ["O", 0.8485, 0.5637, 0.4833], ["O", 0.4332, 0.6874, 0.4957], ["O", 0.0021, 0.9334, 0.2935], ["B", 0.4193, 0.6984, 0.3881], ["O", 0.9824, 0.3118, 0.1659], ["O", 0.4054, 0.0472, 0.5524], ["B", 0.0551, 0.2422, 0.1266], ["O", 0.2349, 0.1255, 0.3724], ["B", 0.7468, 0.8678, 0.253], ["O", 0.1574, 0.8509, 0.2342], ["O", 0.7422, 0.8735, 0.7627], ["B", 0.8689, 0.1423, 0.7154], ["O", 0.2167, 0.498, 0.8451], ["O", 0.5198, 0.7345, 0.6532], ["O", 0.0733, 0.0584, 0.9178], ["Ge", 0.2852, 0.7973, 0.2248], ["O", 0.857, 0.63, 0.8994], ["B", 0.2685, 0.4909, 0.9388], ["O", 0.9308, 0.0894, 0.8008], ["O", 0.1289, 0.6857, 0.0298], ["B", 0.2373, 0.2043, 0.0887], ["O", 0.5885, 0.0139, 0.8468], ["O", 0.8321, 0.4198, 0.1633], ["B", 0.5499, 0.0036, 0.0676], ["O", 0.8048, 0.0515, 0.1177], ["O", 0.8205, 0.8123, 0.1932], ["O", 0.159, 0.256, 0.1479], ["O", 0.7013, 0.7375, 0.8965], ["O", 0.9733, 0.7338, 0.1252], ["O", 0.9317, 0.3555, 0.5367], ["O", 0.1727, 0.8047, 0.7112], ["O", 0.0267, 0.5502, 0.1233], ["O", 0.9324, 0.1439, 0.6153], ["B", 0.3442, 0.3528, 0.0751], ["B", 0.8795, 0.7246, 0.1874], ["O", 0.3004, 0.3964, 0.9827], ["B", 0.7626, 0.6629, 0.9462], ["B", 0.0899, 0.8761, 0.3187], ["O", 0.5403, 0.9707, 0.6756], ["B", 0.6524, 0.6286, 0.1162], ["O", 0.8767, 0.1166, 0.2737], ["O", 0.9754, 0.4584, 0.3276], ["O", 0.282, 0.6879, 0.1431], ["Ge", 0.9171, 0.5101, 0.2131], ["O", 0.0156, 0.5867, 0.8031], ["O", 0.1483, 0.3258, 0.4158], ["Ge", 0.8508, 0.3627, 0.6561], ["O", 0.2296, 0.9638, 0.7789], ["B", 0.1042, 0.1145, 1.0], ["O", 0.1948, 0.722, 0.5476]]}, "run_times": ["r²SCAN and HSE06 on the channel's crystal in our DFT code (8 atoms): 26 s on 16 vCPUs (Intel Xeon).", "melt, quench and vibrations of the glass with PET-MAD, 6 runs (130 atoms): 2,185 to 4,788 s each on 4 vCPUs (AMD EPYC, Intel Xeon).", "r²SCAN relaxation of the glass in our DFT code, 6 runs (130 atoms): 280 to 979 s each on 16 vCPUs (AMD EPYC, Intel Xeon).", "levels of the glass in our DFT code, once with HSE06 and twice with dielectric-dependent PBE0, 6 runs (130 atoms): 328 to 1,250 s each on 16 vCPUs (AMD EPYC, Intel Xeon).", "melt and quench of the insulator on the channel with PET-MAD, 10 runs (247 atoms): 1,044 to 1,626 s each on 16 vCPUs (AMD EPYC).", "r²SCAN relaxation of the stack in our DFT code, 10 runs (247 atoms): 166 to 711 s each on 16 vCPUs (AMD EPYC, Intel Xeon)."]}